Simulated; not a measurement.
{"series": "Capture at the (-1/-2) level of Ir on a cation's site, in several hosts", "what_changes": "the host", "about": "These values are gathered from the members' own records, and the series may have further members that aren't given here. A pair of members is compared in the methods that have both. The methods disagree on it if two put it in opposite orders, each by more than any stated margin, and it's otherwise too close to tell if one is within that margin. Signs are counted likewise. A percentage is null where the mean size is within the margin. Agreement between methods doesn't show that they're right.", "quantities": [{"quantity": "the level above the valence band, in eV", "methods_and_checks": ["DFT, in supercells of 120 to 224 sites, with the screened hybrid HSE06, r²SCAN with 1/ε∞ of exact exchange (DD-r²SCAN), the middle-range hybrid HISS and plain r²SCAN. Each has its own band edges and its own curves, along the line between the two charges' minima. A small v is a vacancy. HSE06's levels passed their lab check, missing 55 measured ones, mostly in Si, Ge and GaN, by 0.13 eV on average (10% of the gap), while HISS's and r²SCAN's failed it. HSE06's differences within a host missed by 0.14 eV, nearly their own mean size, its only three in oxides were about 0.4 eV too shallow, and no gate oxide or silicon nitride was checked."], "members": [{"member": "Ir_Ga in zinc-blende GaP", "note": "Its own record has further notes.", "HSE06": 1.85, "DD-r²SCAN": 1.87, "HISS": 2.14, "r²SCAN": 1.55}, {"member": "Ir_Ti in rutile TiO₂", "note": "Its own record has further notes.", "HSE06": 3.06, "DD-r²SCAN": 3.09, "HISS": 3.38}, {"member": "Ir_Zr in monoclinic ZrO₂", "note": "-2 is never the stable charge. Its own record has further notes.", "HSE06": 4.5, "DD-r²SCAN": 4.81, "HISS": 5.19, "r²SCAN": 3.69}, {"member": "Ir_Al in wurtzite AlN", "note": "Its own record has further notes.", "HSE06": 4.3, "DD-r²SCAN": 4.88, "HISS": 4.95, "r²SCAN": 3.68}, {"member": "Ir_Hf in monoclinic HfO₂", "note": "-2 is never the stable charge. Its own record has further notes.", "HSE06": 4.74, "DD-r²SCAN": 5.09, "HISS": 5.43, "r²SCAN": 3.87}, {"member": "Ir_Si in β-Si₃N₄", "note": "Its own record has further notes.", "HSE06": 3.96, "DD-r²SCAN": 4.58, "HISS": 4.55, "r²SCAN": 3.38}, {"member": "Ir_Si in α-quartz SiO₂", "note": "Its own record has further notes.", "HSE06": 6.45, "DD-r²SCAN": 8.21, "HISS": 7.19, "r²SCAN": 5.64}, {"member": "Ir_Al in α-Al₂O₃", "note": "-2 is never the stable charge. Its own record has further notes.", "HSE06": 7.1, "DD-r²SCAN": 8.02, "HISS": 7.82, "r²SCAN": 6.27}], "agreement": {"margin": 0.03, "all methods": {"on_each_member's_sign": {"agree": 8, "disagree": 0}, "on_each_pair's_order": {"agree": 26, "disagree": 2}}, "DD-r²SCAN against HSE06": {"on_each_member's_sign": {"agree": 8, "disagree": 0}, "on_each_pair's_order": {"agree": 26, "disagree": 2}, "mean_difference": 0.574, "mean_absolute_difference_as_percent_of_the_mean_size": 12.8, "mean_absolute_difference_in_changes_between_members_as_percent_of_their_mean_size": 31.6}, "HISS against HSE06": {"on_each_member's_sign": {"agree": 8, "disagree": 0}, "on_each_pair's_order": {"agree": 28, "disagree": 0}, "mean_difference": 0.586, "mean_absolute_difference_as_percent_of_the_mean_size": 13.0, "mean_absolute_difference_in_changes_between_members_as_percent_of_their_mean_size": 9.8}, "r²SCAN against HSE06": {"on_each_member's_sign": {"agree": 7, "disagree": 0}, "on_each_pair's_order": {"agree": 20, "disagree": 0, "too_close_to_tell": 1}, "mean_difference": -0.689, "mean_absolute_difference_as_percent_of_the_mean_size": 14.7, "mean_absolute_difference_in_changes_between_members_as_percent_of_their_mean_size": 11.3}}}, {"quantity": "the mean of the two charges' relaxation energies, in eV", "methods_and_checks": ["DFT, in supercells of 120 to 224 sites, with the screened hybrid HSE06, r²SCAN with 1/ε∞ of exact exchange (DD-r²SCAN), the middle-range hybrid HISS and plain r²SCAN. Each has its own band edges and its own curves, along the line between the two charges' minima. A small v is a vacancy. These missed their lab check: 20 in HSE06, mostly in GaN, were too large by 0.17 eV on average (53% of their mean), as an offset and not a factor, though changes within a host were good to 28%."], "members": [{"member": "Ir_Ga in zinc-blende GaP", "note": "Its own record has further notes.", "HSE06": 0.21, "HISS": 0.22, "r²SCAN": 0.18}, {"member": "Ir_Ti in rutile TiO₂", "note": "Its own record has further notes. HSE06's, DD-r²SCAN's and HISS's rest on an extended curve.", "HSE06": 0.8, "DD-r²SCAN": 0.68, "HISS": 1.06}, {"member": "Ir_Zr in monoclinic ZrO₂", "note": "-2 is never the stable charge. Its own record has further notes. HSE06's, DD-r²SCAN's, HISS's and r²SCAN's rest on an extended curve.", "HSE06": 2.4, "DD-r²SCAN": 2.54, "HISS": 2.56}, {"member": "Ir_Al in wurtzite AlN", "note": "Its own record has further notes.", "HSE06": 0.94, "DD-r²SCAN": 1.0, "HISS": 0.97, "r²SCAN": 1.0}, {"member": "Ir_Hf in monoclinic HfO₂", "note": "-2 is never the stable charge. Its own record has further notes. HSE06's, HISS's and r²SCAN's rest on an extended curve.", "HSE06": 2.54, "DD-r²SCAN": 2.51, "HISS": 2.58, "r²SCAN": 2.39}, {"member": "Ir_Si in β-Si₃N₄", "note": "Its own record has further notes.", "HSE06": 0.83, "DD-r²SCAN": 0.82, "HISS": 0.84, "r²SCAN": 0.8}, {"member": "Ir_Si in α-quartz SiO₂", "note": "Its own record has further notes.", "HSE06": 1.15, "DD-r²SCAN": 1.21, "HISS": 1.2, "r²SCAN": 1.11}, {"member": "Ir_Al in α-Al₂O₃", "note": "-2 is never the stable charge. Its own record has further notes. HISS's and r²SCAN's rest on an extended curve.", "HSE06": 1.84, "DD-r²SCAN": 1.95, "HISS": 1.96, "r²SCAN": 1.79}]}, {"quantity": "the classical barrier to capturing an electron, in eV, where the level is in the gap and the curves give one under 2.5", "methods_and_checks": ["DFT, in supercells of 120 to 224 sites, with the screened hybrid HSE06, r²SCAN with 1/ε∞ of exact exchange (DD-r²SCAN), the middle-range hybrid HISS and plain r²SCAN. Each has its own band edges and its own curves, along the line between the two charges' minima. A small v is a vacancy. These missed their lab check: half of 16 in HSE06 were 0.12 to 2.3 eV where the measured activation energy is under 0.09, so a high one doesn't show that the real capture is slow."], "members": [{"member": "Ir_Ga in zinc-blende GaP", "note": "Its own record has further notes. HSE06's, DD-r²SCAN's, HISS's and r²SCAN's rest on an extended curve.", "HSE06": 0.06, "HISS": 0.05, "r²SCAN": 0.02}, {"member": "Ir_Ti in rutile TiO₂", "note": "Its own record has further notes. HSE06's, DD-r²SCAN's and HISS's rest on an extended curve.", "HSE06": 0.05, "DD-r²SCAN": 0.02, "HISS": 0.02}, {"member": "Ir_Zr in monoclinic ZrO₂", "note": "-2 is never the stable charge. Its own record has further notes. HSE06's, HISS's and r²SCAN's rest on an extended curve."}, {"member": "Ir_Al in wurtzite AlN", "note": "Its own record has further notes. HSE06's, DD-r²SCAN's, HISS's and r²SCAN's rest on an extended curve.", "HSE06": 0.02, "HISS": 0.08, "r²SCAN": 0.01}, {"member": "Ir_Hf in monoclinic HfO₂", "note": "-2 is never the stable charge. Its own record has further notes. HSE06's is 0.3 to 0.5, by where the extension begins. HISS's and r²SCAN's rest on an extended curve.", "DD-r²SCAN": 0.04}, {"member": "Ir_Si in β-Si₃N₄", "note": "Its own record has further notes. HSE06's is 0.2 to 0.6, by where the extension begins. In HSE06 the range of the electron's barrier includes an extension from a point at which two orbitals seem to mix, which tends to be too high."}, {"member": "Ir_Si in α-quartz SiO₂", "note": "Its own record has further notes. HSE06's, DD-r²SCAN's and HISS's rest on an extended curve.", "HSE06": 0.01, "HISS": 0.06, "r²SCAN": 0.01}, {"member": "Ir_Al in α-Al₂O₃", "note": "-2 is never the stable charge. Its own record has further notes.", "DD-r²SCAN": 0.0, "HISS": 0.01}]}, {"quantity": "the classical barrier to capturing a hole, in eV, where the level is in the gap and the curves give one under 2.5", "methods_and_checks": ["DFT, in supercells of 120 to 224 sites, with the screened hybrid HSE06, r²SCAN with 1/ε∞ of exact exchange (DD-r²SCAN), the middle-range hybrid HISS and plain r²SCAN. Each has its own band edges and its own curves, along the line between the two charges' minima. A small v is a vacancy. These missed their lab check: half of 16 in HSE06 were 0.12 to 2.3 eV where the measured activation energy is under 0.09, so a high one doesn't show that the real capture is slow."], "members": [{"member": "Ir_Ga in zinc-blende GaP", "note": "Its own record has further notes. HSE06's is over 2.5."}, {"member": "Ir_Ti in rutile TiO₂", "note": "Its own record has further notes."}, {"member": "Ir_Zr in monoclinic ZrO₂", "note": "-2 is never the stable charge. Its own record has further notes. HSE06's, DD-r²SCAN's and HISS's rest on an extended curve."}, {"member": "Ir_Al in wurtzite AlN", "note": "Its own record has further notes. HSE06's is over 2.5."}, {"member": "Ir_Hf in monoclinic HfO₂", "note": "-2 is never the stable charge. Its own record has further notes. HSE06's, DD-r²SCAN's, HISS's and r²SCAN's rest on an extended curve."}, {"member": "Ir_Si in β-Si₃N₄", "note": "Its own record has further notes. HSE06's is over 2.5."}, {"member": "Ir_Si in α-quartz SiO₂", "note": "Its own record has further notes. HSE06's is over 2.5."}, {"member": "Ir_Al in α-Al₂O₃", "note": "-2 is never the stable charge. Its own record has further notes. HSE06's is over 2.5."}]}]}